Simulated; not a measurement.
{"material": "amorphous SiO₂/largely crystalline HfO₂ with an oxide layer of 75% Zr and 25% Nb", "family": "dipole layers between amorphous silica and largely crystalline hafnia", "design": {"dopant": "Nb", "codopant": "Zr", "share": 75}, "added_cations_1e14_per_cm2": {"Nb": 1.81, "Zr": 5.44}, "method": "Learned potentials made this structure. NEP89 quenched the two films, and PET-MAD relaxed them, and then, with every mass set to 25 u, melted the middle of the stack at 5000 K, held it at 3200 K for 4.5 ps, cooled it to 1400 K in 9 ps and then to 100 K, and relaxed it. r²SCAN at 500 eV (PAW, Γ point, dipole correction) then relaxed it for up to 12 steps, towards 0.12 eV/Å. Atoms tagged 0 stayed where the potentials put them, and those tagged 2 moved as one body. The undoped stacks' and crystalline oxides' values were calculated beforehand in the DFT code, with the same PAW files. A threshold shift is the vacuum step of a blank, which is the same stack with a layer of HfO₂, less this stack's.", "check_against_measurements": "This method missed its check: for six elements, differences between mean shifts were 0.32 V off, where 0.25 was allowed and predicting no change gives 0.44. That supports a large change's direction, and not its size. The other quantities are unchecked. No measured shift was compared for Nb. No measured shift was compared for Zr.", "limits": "There is no silicon channel, gate metal or fixed charge, and the layer was put at the interface by hand. The potentials have no explicit long-range electrostatics. PET-MAD's energies favour large dipoles more than r²SCAN's do, so it probably exaggerates differences between layers. The slab's free faces can set its gap. The melt's height is fixed by an assumed volume for each oxide, which the added thickness mostly repeats.", "note": "This is one small glass. Its step scatters from glass to glass by 0.6 to 1.2 V, depending on the layer, so only the mean of many is a prediction. A state's shares are as the DFT code divides it among the atoms, and another division would give other shares.", "zero_of_the_shifts": "The blank only adds HfO₂ to HfO₂, which should shift nothing, yet its vacuum step lies 0.26 ± 0.05 V from that of the stack with no layer, for an unknown cause. So the zero of these shifts is unsure by about that much, and those from the blank were mostly more negative than the measured ones. This layer's mean shift is negative from the blank and positive from the stack with no layer, so the calculation doesn't show which way it moves a threshold.", "threshold_shift_of_all_cells_V": {"mean": -0.087, "standard_error": 0.065, "cells": 128, "mean_from_the_stack_with_no_layer": 0.178}, "r2SCAN": {"vacuum_step_hafnia_less_silica_eV": -0.882, "slab_gap_eV": 3.274, "highest_filled_state_shares": {"O": 0.95, "Si": 0.0, "Hf": 0.05, "Zr": 0.0, "Nb": 0.0}, "lowest_empty_state_shares": {"O": 0.33, "Si": 0.02, "Hf": 0.02, "Zr": 0.03, "Nb": 0.61}, "threshold_shift_V": -0.979, "largest_force_left_eV_per_angstrom": 0.074, "dopants": {"Nb": {"effective_coordination_number": 4.46, "oxygen_bond_angstrom": 1.898, "share_of_its_oxygens_on_Si": 0.38, "share_of_its_oxygens_on_Hf": 0.25}, "Zr": {"effective_coordination_number": 5.28, "oxygen_bond_angstrom": 2.068, "share_of_its_oxygens_on_Si": 0.33, "share_of_its_oxygens_on_Hf": 0.58}}, "Si_O_Si_bridges": 40, "oxygens_on_one_Si": 16, "O_O_bonds": 0}, "structure_from_the_learned_potentials": {"cell_angstrom": [10.5, 10.5, 29.0], "elements": "O O O O Si O Si O O O O O Si O O Si Si Si O Si Si O O O Si O Si O O Si O O O Si O O O O O Si Si O O Si O O O O O Si Si O O O O O O Si Si O Si O O O Si Si O O Si O O Si O Hf Hf O O O O O O O O O O O O Hf O O Hf Hf O O O Hf Hf O O Hf O Hf Hf O Hf Hf Hf Hf O O Hf O Hf O O O O O O O O O O Hf O O O O Hf Hf Hf Hf O O O O Hf O Hf O O Hf O O O O O O O Zr O Zr O Zr O O Zr O O Zr O O O O Nb O Nb O Zr", "tags": "0100111100100001010001101111000100100000111011001000101111110001101011012121122222111221122212221112111211211122221211112111212221121222222121111111111111111111111111111", "positions_angstrom": [[7.958, 3.794, 7.52], [7.597, 0.725, 9.847], [5.118, 6.359, 5.22], [9.864, 5.05, 5.97], [2.91, 9.674, 9.446], [0.797, 2.844, 9.61], [5.579, 3.747, 12.37], [8.478, 1.66, 12.147], [9.252, 0.925, 7.672], [0.346, 1.408, 5.539], [4.857, 5.959, 10.146], [6.62, 9.999, 7.534], [1.799, 3.466, 8.483], [5.679, 4.941, 7.309], [5.818, 0.955, 5.361], [8.053, 6.772, 15.346], [1.825, 1.175, 6.216], [7.145, 1.158, 11.381], [1.164, 7.209, 6.427], [4.845, 2.131, 5.912], [5.746, 4.946, 5.676], [6.471, 4.001, 9.554], [6.066, 2.348, 11.664], [1.703, 10.051, 6.222], [3.518, 5.046, 10.548], [6.45, 10.332, 12.032], [2.36, 5.321, 16.062], [6.58, 4.979, 11.862], [5.318, 7.782, 7.55], [0.31, 5.913, 7.001], [3.46, 8.271, 5.875], [4.075, 4.142, 11.809], [8.858, 8.914, 8.701], [5.643, 9.071, 8.483], [2.184, 5.946, 10.962], [2.117, 8.838, 8.301], [7.311, 4.863, 5.212], [4.976, 3.59, 5.16], [1.847, 2.175, 7.504], [2.095, 8.552, 6.702], [9.074, 7.314, 9.277], [10.048, 10.309, 13.125], [10.147, 0.342, 9.97], [9.296, 1.217, 6.042], [2.968, 6.629, 15.23], [3.109, 4.032, 9.307], [4.357, 10.012, 8.801], [9.771, 6.56, 8.027], [7.671, 6.486, 9.762], [6.4, 3.652, 7.993], [5.002, 7.804, 5.95], [8.697, 2.614, 5.466], [10.191, 7.141, 10.47], [8.28, 0.032, 5.493], [0.005, 5.019, 12.136], [0.668, 1.763, 11.876], [6.005, 8.655, 10.027], [8.875, 0.06, 9.009], [0.838, 1.378, 10.308], [3.327, 8.814, 10.77], [6.719, 10.214, 5.897], [3.318, 1.574, 5.638], [5.481, 2.404, 7.422], [1.937, 9.2, 14.516], [9.912, 1.363, 12.82], [8.514, 4.124, 6.024], [2.188, 0.544, 9.931], [6.064, 8.851, 5.272], [6.452, 5.475, 10.289], [5.029, 7.903, 13.058], [1.253, 4.799, 7.734], [0.688, 6.4, 11.554], [6.406, 2.359, 22.016], [6.346, 2.487, 18.962], [7.871, 2.356, 23.409], [3.882, 0.013, 12.674], [0.007, 4.159, 20.204], [1.153, 5.859, 22.019], [1.154, 9.363, 22.016], [1.156, 2.362, 22.026], [9.129, 9.372, 21.818], [3.918, 7.613, 23.775], [5.004, 6.898, 17.161], [7.908, 3.722, 19.566], [7.928, 1.223, 19.06], [6.724, 4.104, 23.838], [3.881, 9.373, 21.82], [8.253, 0.482, 17.174], [5.227, 1.091, 20.059], [3.916, 4.111, 23.786], [5.294, 7.607, 22.31], [7.876, 5.856, 23.408], [3.104, 6.685, 19.475], [1.479, 7.612, 23.828], [9.132, 2.36, 21.827], [5.288, 0.609, 22.308], [4.532, 5.216, 18.605], [3.864, 9.245, 18.015], [0.98, 2.061, 18.131], [0.038, 0.612, 22.311], [5.09, 3.777, 20.043], [5.145, 3.102, 15.905], [9.872, 7.786, 18.134], [6.729, 7.607, 23.834], [1.28, 5.621, 19.386], [4.863, 7.325, 15.091], [7.876, 9.36, 23.405], [3.432, 2.205, 19.786], [9.578, 9.789, 18.177], [2.61, 0.307, 19.903], [2.626, 5.859, 23.405], [6.403, 9.358, 22.02], [2.624, 2.36, 23.413], [9.163, 4.111, 23.782], [10.397, 0.886, 20.209], [1.472, 0.609, 23.837], [1.857, 1.554, 14.42], [5.892, 4.003, 17.522], [1.45, 8.594, 18.461], [5.271, 8.128, 20.046], [9.163, 0.608, 23.783], [6.412, 5.904, 19.194], [2.74, 4.105, 19.255], [8.426, 5.655, 19.836], [6.72, 0.609, 23.834], [6.598, 9.634, 17.378], [3.914, 0.612, 23.782], [1.475, 4.113, 23.84], [0.041, 7.612, 22.306], [4.889, 0.167, 17.044], [6.443, 7.795, 18.412], [0.04, 4.108, 22.314], [1.777, 6.042, 17.374], [9.13, 5.862, 21.822], [9.168, 7.613, 23.775], [3.883, 5.857, 21.822], [2.625, 9.364, 23.403], [3.881, 2.364, 21.828], [5.288, 4.105, 22.313], [0.288, 8.008, 16.168], [6.405, 5.855, 22.023], [9.585, 2.498, 19.324], [0.219, 7.245, 20.124], [9.816, 5.71, 18.364], [8.094, 7.306, 16.893], [1.826, 0.074, 16.704], [0.685, 7.356, 12.871], [8.97, 5.453, 15.025], [6.535, 6.376, 14.964], [10.237, 4.45, 13.975], [3.64, 4.401, 16.464], [2.221, 8.487, 16.548], [6.488, 1.63, 16.797], [3.356, 8.673, 19.848], [1.293, 4.437, 15.222], [8.21, 7.665, 19.393], [0.478, 1.642, 16.048], [9.694, 0.202, 15.72], [4.241, 1.94, 17.914], [0.994, 0.105, 18.749], [8.553, 7.965, 14.381], [9.934, 2.45, 14.101], [9.283, 2.288, 17.185], [5.533, 3.616, 14.008], [3.078, 0.209, 14.299], [4.378, 1.26, 15.352], [5.008, 9.106, 11.684], [4.257, 9.236, 15.53], [10.383, 8.687, 14.163]]}, "structure_after_r2SCAN": {"cell_angstrom": [10.5, 10.5, 29.0], "elements": "O O O O Si O Si O O O O O Si O O Si Si Si O Si Si O O O Si O Si O O Si O O O Si O O O O O Si Si O O Si O O O O O Si Si O O O O O O Si Si O Si O O O Si Si O O Si O O Si O Hf Hf O O O O O O O O O O O O Hf O O Hf Hf O O O Hf Hf O O Hf O Hf Hf O Hf Hf Hf Hf O O Hf O Hf O O O O O O O O O O Hf O O O O Hf Hf Hf Hf O O O O Hf O Hf O O Hf O O O O O O O Zr O Zr O Zr O O Zr O O Zr O O O O Nb O Nb O Zr", "tags": "0100111100100001010001101111000100100000111011001000101111110001101011012121122222111221122212221112111211211122221211112111212221121222222121111111111111111111111111111", "positions_angstrom": [[7.958, 3.794, 7.52], [7.654, 0.706, 9.842], [5.118, 6.359, 5.22], [9.864, 5.05, 5.97], [2.932, 9.627, 9.466], [0.819, 2.834, 9.605], [5.649, 3.66, 12.275], [8.534, 1.533, 12.213], [9.252, 0.925, 7.672], [0.346, 1.408, 5.539], [4.936, 5.929, 10.088], [6.62, 9.999, 7.534], [1.799, 3.466, 8.483], [5.679, 4.941, 7.309], [5.818, 0.955, 5.361], [8.501, 6.515, 15.113], [1.825, 1.175, 6.216], [7.218, 1.063, 11.389], [1.164, 7.209, 6.427], [4.845, 2.131, 5.912], [5.746, 4.946, 5.676], [6.508, 3.971, 9.547], [6.138, 2.256, 11.587], [1.703, 10.051, 6.222], [3.609, 4.995, 10.449], [6.579, 10.201, 12.001], [2.771, 5.03, 15.825], [6.637, 4.917, 11.828], [5.318, 7.782, 7.55], [0.31, 5.913, 7.001], [3.46, 8.271, 5.875], [4.145, 4.072, 11.709], [8.858, 8.914, 8.701], [5.643, 9.071, 8.483], [2.285, 5.909, 10.783], [2.117, 8.838, 8.301], [7.311, 4.863, 5.212], [4.976, 3.59, 5.16], [1.847, 2.175, 7.504], [2.095, 8.552, 6.702], [9.104, 7.32, 9.28], [10.254, 10.148, 12.92], [10.198, 0.329, 9.939], [9.296, 1.217, 6.042], [3.398, 6.332, 15.009], [3.174, 3.976, 9.224], [4.357, 10.012, 8.801], [9.771, 6.56, 8.027], [7.73, 6.464, 9.773], [6.4, 3.652, 7.993], [5.002, 7.804, 5.95], [8.697, 2.614, 5.466], [10.262, 7.149, 10.431], [8.28, 0.032, 5.493], [0.157, 4.884, 11.88], [0.705, 1.785, 11.838], [6.102, 8.614, 9.958], [8.909, 0.048, 9.002], [0.887, 1.361, 10.282], [3.405, 8.705, 10.717], [6.719, 10.214, 5.897], [3.318, 1.574, 5.638], [5.481, 2.404, 7.422], [2.329, 8.939, 14.254], [10.01, 1.207, 12.776], [8.514, 4.124, 6.024], [2.23, 0.507, 9.955], [6.064, 8.851, 5.272], [6.52, 5.446, 10.276], [5.288, 7.663, 12.854], [1.253, 4.799, 7.734], [0.801, 6.316, 11.407], [7.058, 1.948, 21.69], [6.922, 2.162, 18.669], [8.523, 1.946, 23.083], [4.071, -0.094, 12.509], [0.662, 3.703, 19.913], [1.805, 5.449, 21.693], [1.806, 8.953, 21.69], [1.808, 1.952, 21.7], [9.781, 8.962, 21.492], [4.569, 7.202, 23.449], [5.483, 6.563, 16.912], [8.458, 3.354, 19.356], [8.461, 0.836, 18.848], [7.375, 3.694, 23.512], [4.532, 8.963, 21.494], [8.736, 0.105, 16.982], [5.784, 0.722, 19.624], [4.568, 3.7, 23.46], [5.945, 7.197, 21.984], [8.528, 5.445, 23.082], [3.618, 6.324, 19.172], [2.13, 7.201, 23.502], [9.784, 1.949, 21.501], [5.939, 0.199, 21.982], [5.038, 4.897, 18.366], [4.398, 8.907, 17.782], [1.464, 1.746, 17.87], [0.689, 0.202, 21.985], [5.651, 3.407, 19.758], [5.47, 2.772, 15.762], [10.405, 7.425, 17.91], [7.381, 7.196, 23.508], [1.802, 5.237, 19.135], [5.302, 7.01, 14.85], [8.528, 8.95, 23.079], [3.981, 1.858, 19.484], [10.105, 9.428, 17.929], [3.152, -0.032, 19.61], [3.278, 5.449, 23.079], [7.055, 8.948, 21.694], [3.276, 1.95, 23.087], [9.815, 3.7, 23.456], [10.978, 0.477, 19.915], [2.124, 0.199, 23.511], [2.239, 1.424, 14.25], [6.375, 3.676, 17.251], [1.986, 8.279, 18.172], [5.799, 7.713, 19.759], [9.815, 0.198, 23.457], [6.934, 5.544, 18.897], [3.301, 3.762, 18.994], [8.855, 5.315, 19.6], [7.372, 0.199, 23.508], [7.113, 9.257, 17.074], [4.566, 0.202, 23.456], [2.127, 3.703, 23.514], [0.693, 7.202, 21.98], [5.389, -0.179, 16.802], [6.973, 7.448, 18.13], [0.692, 3.698, 21.988], [2.136, 5.739, 17.122], [9.782, 5.451, 21.496], [9.82, 7.203, 23.449], [4.535, 5.446, 21.496], [3.277, 8.953, 23.077], [4.533, 1.954, 21.502], [5.94, 3.695, 21.987], [0.744, 7.74, 15.936], [7.056, 5.444, 21.697], [10.121, 2.109, 19.119], [0.849, 6.922, 19.834], [10.275, 5.347, 18.195], [8.593, 6.933, 16.686], [2.394, -0.202, 16.394], [0.918, 7.171, 12.763], [9.452, 5.238, 14.755], [6.998, 6.114, 14.703], [10.649, 4.192, 13.702], [4.023, 4.116, 16.302], [2.694, 8.166, 16.256], [6.97, 1.274, 16.617], [3.873, 8.304, 19.578], [1.727, 4.176, 14.936], [8.726, 7.326, 19.166], [0.878, 1.435, 15.855], [10.212, -0.112, 15.511], [4.637, 1.645, 17.553], [1.552, -0.235, 18.429], [8.917, 7.804, 14.243], [10.162, 2.233, 14.085], [9.708, 1.965, 16.988], [5.636, 3.494, 13.891], [3.39, 0.016, 14.198], [4.892, 0.898, 15.091], [5.13, 8.98, 11.612], [4.679, 8.896, 15.312], [10.719, 8.575, 14.034]]}, "run_times": ["melt and quench of 2 cells with the learned potential PET-MAD, 64 runs (169 atoms): 2,537 to 5,374 s each on 4 vCPUs (AMD EPYC, Intel Xeon).", "r²SCAN relaxation, 128 runs (169 atoms): 93 to 1,081 s each on 16 vCPUs (AMD EPYC, Intel Xeon).", "HSE06 single point, 4 runs (169 atoms): 486 to 819 s each on 16 vCPUs (AMD EPYC, Intel Xeon)."]}